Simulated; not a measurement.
{"formula": "NiPSe", "space_group": "P2_13", "property": "plasma frequency and Fermi velocity", "method": {"name": "r²SCAN", "program": "The DFT code and BoltzTraP2 26.3.1", "known_error": "In our tests on 28 metals, its plasma frequencies missed the measured ones by 13% in the median and were mostly too high, most of all in the magnets Fe and FeSn, at 1.7 and 2.6 times the measured."}, "notes": ["BoltzTraP2 interpolated the bands from 195 irreducible k-points. The sums over the Fermi surface are at 300 K, without spin–orbit coupling. The plasma frequency is Drude's, unscreened. All electrons are taken to have one mean free path λ, which isn't calculated. Correlations that make electrons heavier are left out."], "values": {"plasma_frequency_eV": 3.59, "rms_fermi_velocity_1e5_m_per_s": 3.77, "resistivity_times_mean_free_path_1e-16_ohm_m2": 15.3}, "structure": {"cell": {"a": 5.698}, "sites": [["Ni", "4a", 0.0145, 0.0145, 0.0145], ["P", "4a", 0.6163, 0.6163, 0.6163], ["Se", "4a", 0.3818, 0.3818, 0.3818]], "relaxed_in": "r²SCAN", "starting_structure": "a calculated one from the Alexandria database"}, "ground_state": {"method": "r²SCAN", "program": "dft", "energy_above_hull_meV_per_atom": 60, "magnetic_order": "none"}, "notes_on_the_results": {"notes": ["On their own k-mesh, these sums have 0.54 states per eV and atom at the Fermi level.", "The remaining notes are on the crystal's structure and ground state.", "Another structure of this formula, one built by analogy with a form of PdPSe, in space group Pbcn, lies 31 meV per atom below the crystal."]}, "run_times": {"this_property": ["r²SCAN single point with band energies, 2 runs (12 atoms, 250 k-points): 34 s (bands at 35 k-points) and 46 s (bands at 69 k-points) on 4 vCPUs (Intel Xeon).", "r²SCAN single point with band energies, 3 runs (12 atoms, 250 k-points): from 27 s (bands at 195 k-points) to 41 s (bands at 320 k-points) on 16 vCPUs (Intel Xeon), summing to 99 s.", "BoltzTraP2, band interpolation and Boltzmann transport, 3 runs (12 atoms, 4 bands): from 2 s (35 irreducible k-points) to 4 s (69 irreducible k-points) on 4 vCPUs (AMD EPYC), summing to 8 s.", "Together these used 32 vCPU-minutes."]}}